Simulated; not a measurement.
{"formula": "CuIn0.9Sc0.1O2", "space_group": "R-3m", "property": "random alloy", "of": {"alloy": "CuIn1-xScxO2", "x": 0.1}, "method": {"name": "r²SCAN on a special quasirandom cell of 120 atoms, at 0 K and without the entropy of mixing; the gap is HSE06's without spin–orbit coupling, self-consistent on one k-point, plus what a dense mesh adds in the end members, and with degenerate band edges averaged", "program": "The DFT code, and icet 4.0 for the arrangement", "known_error": "In our tests on 80 compounds of Cu or Ag, HSE06 missed the measured gap by 0.35 eV on average, and was usually too narrow."}, "notes": ["In our tests two codes' mixing energies differed by up to 1.3 meV per atom, which here would be 0.06 eV in the interaction parameter.", "The cell holds only 3 Sc atoms, so it is a rough stand-in for a random alloy, above all for the bowing.", "The distances are means over each shared site's 6 nearest atoms.", "r²SCAN binds monovalent Cu in oxides too weakly against divalent Cu and the metal, by about 0.1 eV for each Cu atom in our test against measurement. So it makes Cu₂O unstable against CuO and Cu, though the real one is stable.", "Coordinates of k are in the reciprocal axes of the conventional cell."], "values": {"band_gap_eV": 1.87, "band_gap_with_spin_orbit_eV": 1.86, "gap_type": "indirect", "valence_top_at": "near k = (0.28, 0.37, 0.87)", "conduction_bottom_at": "Γ", "least_direct_gap_at_the_points_calculated_eV": 4.42, "bowing_at_this_x_eV": 0.64, "end_members_gaps_in_this_structure_eV": {"CuInO2": 1.69, "CuScO2": 3.6}, "mixing_energy_meV_per_atom": 5.2, "interaction_parameter_eV_per_shared_site": 0.233, "formation_energy_eV_per_atom": -1.45, "density_g_per_cm3": 6.21, "volume_Å3_per_atom": 13.59, "volume_above_vegards_law_percent": 0.1, "mean_nearest_neighbour_distances_Å": {"In–O": 2.18, "Sc–O": 2.13}}, "structure": {"cell": {"a": 3.299, "c": 17.292}, "sites": [["Cu", "3a", 0, 0, 0], [{"In": 0.9, "Sc": 0.1}, "3b", 0, 0, 0.5], ["O", "6c", 0, 0, 0.1057]], "relaxed_in": "r²SCAN", "starting_structure": "one between the relaxed CuInO2 and CuScO2, both begun in the structure of CuInO2, which is a measured one from the Crystallography Open Database"}, "ground_state": {"method": "r²SCAN", "program": "dft", "energy_above_hull_meV_per_atom": 25}, "notes_on_the_results": {"notes": ["The bowing is of the gap from near k = (0.28, 0.37, 0.87) to Γ, which is 1.69 eV in CuInO2 and 4.10 in CuScO2.", "Among measured and predicted phases the hull is of In2O3 (Ia-3), CuO (C2/c), Cu and Sc2O3 (Ia-3), and lies 20 meV per atom below the end members in this structure, from which the mixing energy is taken.", "The structure is the supercell's average, in CuInO2's symmetry, and the atoms lie up to 0.06 Å from its sites. A learned potential took the relaxation's first steps, and DFT finished it.", "The formation energy is relative to fcc Cu, tetragonal In, hcp Sc (ferromagnetic in r²SCAN, unlike the real metal; the moments lower that metal by about 40 meV per Sc atom) and O₂ molecules."]}, "run_times": {"this_property": ["r²SCAN single point, 4 runs: from 3 s (4 atoms, 256 k-points, light settings) to 5 s (8 atoms, 128 k-points, spin-polarised, light settings) on 4 vCPUs, summing to 16 s.", "r²SCAN relaxation (4 atoms, 432 k-points, 5 steps): 4 s on 4 vCPUs (AMD EPYC 9R45).", "r²SCAN single point with band energies, 2 runs (4 atoms, 500 k-points): 6 s (bands at 27 k-points) and 9 s (bands at 214 k-points) on 4 vCPUs (Intel Xeon).", "The learned potential PET-MAD, first guess at the structure, which DFT may not use (4 atoms): 12 s on 4 vCPUs (AMD EPYC).", "r²SCAN single point, 5 runs (4 atoms): from 7 s (196 k-points, spin-polarised) to 17 s (240 k-points) on 4 vCPUs, summing to 55 s.", "r²SCAN relaxation, 3 runs (4 atoms): from 6 s (108 k-points, 2 steps) to 16 s (196 k-points, 4 steps) on 4 vCPUs (Intel Xeon), summing to 29 s.", "r²SCAN relaxation (120 atoms, 2×2×2 k-mesh, 4 steps): 2.4 min on 16 vCPUs (Intel Xeon).", "r²SCAN single point with band energies, 5 runs (4 atoms): from 6 s (196 k-points, bands at 150 k-points) to 11 s (196 k-points, bands at 31 k-points) on 4 vCPUs (Intel Xeon), summing to 36 s.", "r²SCAN single point with band energies (120 atoms, 1 k-point, bands at 19 k-points): 3.0 min on 16 vCPUs (Intel Xeon).", "The learned potential PET-MAD, relaxations of the shaken end members, with the choice of their supercell (120 atoms): 72 s on 4 vCPUs (AMD EPYC).", "HSE06 single point with band energies, 4 runs (4 atoms, bands at 6 k-points): from 5 s (196 k-points) to 15 s (30 k-points) on 16 vCPUs, summing to 37 s.", "icet and the learned potential PET-MAD, search for a special quasirandom structure, and its relaxation to start DFT from (120 atoms): 55 s on 4 vCPUs (AMD EPYC).", "r²SCAN+SOC single point with band energies, 2 runs (4 atoms, 30 k-points, bands at 6 k-points): 17 to 19 s each on 4 vCPUs (Intel Xeon).", "HSE06 single point with unfolded bands (120 atoms, 1 k-point, bands at 5 k-points): 26 min on 32 vCPUs (AMD EPYC).", "Together these used 16 vCPU-hours.", "Its runs, timed or not, include those on its pure end members."]}}